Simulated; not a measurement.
{"material": "amorphous La₅₅Hf₂₇Zr₁₈ oxide", "family": "amorphous high-κ oxides", "design": {"base": "La", "second": "Hf", "second_percent": 27, "third": "Zr", "third_percent": 18, "fourth": null, "fourth_percent": 0, "nitrogen": 0}, "nominal_atomic_percent": {"Hf": 9.91, "La": 20.18, "O": 63.3, "Zr": 6.61}, "method": "One cell of this glass, which learned potentials quenched from the melt and DFT then relaxed. One cell's values scatter about the glass's. Springs kept the hot anions from pairing. So fast a quench leaves more disorder than a real glass has, and the composition may really crystallise or unmix. VASP then calculated the cells in r²SCAN+rVV10 at one k-point, without spin. A cell counts as relaxed if no force is over 0.15 eV/Å. A learned potential proposes how the ions follow a strain or a field, and directions in which it slides are pinned. That can leave one cell's modulus a fifth too high. The moduli are Voigt's averages, an upper bound. Neighbours are counted within 1.32 times the cation's usual distance to its three nearest anions, and their means are over the cations. The mean bond length averages each kind of bond's median. The formation energy is from the elements' crystals and molecules, whose runs had their own cutoff and k-meshes, with no correction. The electrons' responses are plain r²SCAN's. The spectrum is of independent electrons on a finer mesh, with the empty bands raised by HSE06's shift. Tauc's line is fitted where α is 30,000 to 200,000 per cm, and no gap is given where it ends well below the cells' lowest transitions. The index is at 633 nm, from ε∞ in a finite field, with that spectrum's dispersion.", "check_against_measurements": {"summary": "Against measurements on dense films and bulk glasses of oxides and oxynitrides, this method's mean error, and its root-mean-square error in a change, were: density 1% low and 5% (45 cases); Young's modulus 18% low and 21% (29 cases); index 1% high and 3% (34 cases); dielectric constant κ 3% low and 37% (76 cases); Tauc gap 13% low and 23% (31 cases, and 1 with no value). Over amorphous materials of all sorts, they were 1% high and 2% for 50 bond lengths, and 1% high and 13% for 53 coordination numbers. No formation energy or thermal conductivity was compared.", "properties": {"density": {"bar": "met", "least_change_taken_as_resolved": "12%"}, "Young's modulus": {"bar": "missed, with an error in a change of 21% (23% among films), against a bar of 11% and 64% for predicting no change", "least_change_taken_as_resolved": "26%"}, "refractive index": {"bar": "missed, with an error in a change of 4.1% among films, against a bar of 3.5% and 19% for predicting no change", "least_change_taken_as_resolved": "7%"}, "dielectric constant κ": {"bar": "missed, with an error in a change of 37% (45% among films), against a bar of 15% and 90% for predicting no change", "least_change_taken_as_resolved": "57%"}, "Tauc gap": {"bar": "missed, with an error in a change of 23%, against a bar of 9% and 39% for predicting no change", "least_change_taken_as_resolved": "26%"}, "mean bond length": {"bar": "missed, with an error in a change of 2.7% among films, against a bar of 2% and 22% for predicting no change", "least_change_taken_as_resolved": "4%"}, "mean coordination number": {"bar": "missed, with an error in a change of 13% (15% among films), against a bar of 10% and 69% for predicting no change", "least_change_taken_as_resolved": "17%"}}}, "known_limit": "In the comparison with measurements, five of nine films with much La or Zr had a calculated κ of 1.6 to 1.8 times the measured one, though two of LaLuO₃ had a third too little. So a rise in κ that comes from adding either may not be real.", "atoms_in_the_cell": {"Hf": 10, "La": 20, "O": 64, "Zr": 7}, "density_g_per_cm3": 6.931, "youngs_modulus_gpa": 94.674, "mean_coordination": 6.595, "mean_bond_length_angstrom": 2.332, "formation_energy_ev_per_atom": -3.737, "static_dielectric_constant": 25.22, "refractive_index": 2.09, "tauc_gap_ev": 5.173, "bulk_modulus_gpa": 98.525, "shear_modulus_gpa": 35.33, "electronic_dielectric_constant": 4.234, "hse06_gap_between_levels_at_gamma_ev": 5.101, "failures": [], "structure_from_the_learned_potential": {"cubic_cell_side_angstrom": 11.466, "positions_angstrom": {"Hf": [[5.609, 2.593, 10.911], [8.165, 2.662, 5.898], [2.415, 6.86, 3.136], [2.055, 4.033, 9.775], [0.325, 8.101, 5.335], [4.536, 2.283, 5.174], [7.642, 11.001, 1.356], [4.04, 0.561, 2.211], [1.522, 10.265, 1.709], [8.793, 4.151, 8.83]], "La": [[2.465, 3.439, 2.326], [10.492, 1.074, 3.823], [1.014, 7.103, 11.46], [2.356, 4.917, 6.092], [4.834, 8.86, 1.075], [10.562, 4.895, 3.578], [10.811, 6.806, 8.408], [1.547, 10.177, 8.107], [8.154, 5.43, 0.45], [8.254, 1.002, 9.759], [5.173, 11.061, 8.064], [9.701, 8.371, 2.62], [5.676, 5.585, 3.431], [7.403, 8.282, 9.696], [4.398, 8.217, 5.745], [8.335, 6.622, 5.722], [5.549, 4.899, 7.879], [9.245, 10.062, 7.014], [11.315, 2.186, 7.649], [6.79, 11.201, 4.515]], "O": [[6.131, 6.681, 1.039], [9.845, 8.673, 4.952], [5.499, 1.696, 3.287], [3.979, 1.914, 0.536], [3.416, 7.079, 11.133], [11.438, 2.978, 2.296], [10.593, 11.274, 8.879], [5.879, 1.318, 9.46], [3.826, 0.446, 5.955], [3.023, 0.345, 9.112], [10.552, 5.562, 0.826], [8.299, 1.08, 2.797], [6.956, 3.806, 9.917], [0.339, 7.43, 3.34], [2.303, 8.324, 1.697], [10.029, 3.104, 5.118], [7.792, 4.471, 6.997], [4.08, 4.028, 10.208], [3.682, 9.244, 7.736], [8.735, 5.976, 9.688], [5.732, 10.809, 2.165], [8.82, 0.629, 5.522], [6.201, 9.767, 6.134], [1.88, 0.869, 1.578], [7.343, 3.653, 4.188], [6.346, 1.705, 5.97], [11.284, 9.218, 1.026], [6.931, 1.439, 0.532], [3.154, 10.489, 3.211], [4.361, 7.558, 3.441], [1.817, 9.613, 5.719], [3.489, 10.705, 0.595], [1.749, 8.366, 9.492], [9.303, 11.353, 0.162], [4.179, 3.496, 6.744], [9.657, 3.147, 10.447], [2.99, 1.64, 3.827], [8.261, 10.041, 2.991], [1.084, 10.771, 10.993], [1.713, 3.478, 7.894], [1.443, 4.483, 0.305], [3.574, 5.557, 1.863], [8.61, 6.365, 3.278], [10.06, 8.419, 10.119], [10.553, 4.427, 8.041], [8.901, 3.665, 1.671], [2.295, 7.103, 5.144], [0.49, 10.739, 3.399], [0.614, 0.9, 5.791], [11.278, 8.809, 7.238], [5.51, 6.429, 9.71], [3.746, 6.425, 7.544], [7.323, 9.305, 0.382], [8.536, 7.889, 7.56], [6.028, 6.425, 5.637], [1.221, 5.765, 9.485], [1.05, 2.356, 10.427], [6.008, 4.001, 1.111], [8.858, 2.224, 7.839], [5.139, 9.094, 9.918], [11.102, 6.31, 5.949], [7.647, 10.488, 8.732], [1.474, 5.017, 3.672], [4.052, 4.109, 4.238]], "Zr": [[7.255, 2.695, 2.38], [3.755, 7.775, 9.186], [11.014, 3.609, 0.439], [2.431, 0.797, 10.934], [4.721, 5.637, 0.073], [10.635, 10.19, 10.706], [2.144, 11.374, 4.838]]}}, "structure_relaxed_by_dft": {"cubic_cell_side_angstrom": 11.425, "positions_angstrom": {"Hf": [[5.578, 2.577, 10.869], [8.177, 2.683, 5.896], [2.416, 6.824, 3.107], [2.042, 4.035, 9.672], [0.348, 8.05, 5.327], [4.511, 2.291, 5.172], [7.604, 10.954, 1.373], [4.032, 0.572, 2.212], [1.512, 10.237, 1.675], [8.76, 4.141, 8.881]], "La": [[2.423, 3.414, 2.307], [10.463, 1.064, 3.824], [1.024, 7.058, 11.421], [2.299, 4.93, 6.104], [4.79, 8.834, 1.036], [10.524, 4.874, 3.541], [10.79, 6.789, 8.417], [1.513, 10.186, 8.059], [8.169, 5.55, 0.606], [8.194, 0.998, 9.738], [5.139, 10.967, 8.075], [9.709, 8.403, 2.614], [5.649, 5.561, 3.391], [7.342, 8.22, 9.664], [4.382, 8.197, 5.708], [8.321, 6.602, 5.663], [5.567, 4.887, 7.792], [9.187, 9.996, 6.991], [11.283, 2.109, 7.7], [6.753, 11.202, 4.523]], "O": [[6.063, 6.678, 1.007], [9.81, 8.59, 4.951], [5.49, 1.719, 3.292], [3.956, 1.954, 0.588], [3.408, 7.075, 11.117], [11.401, 2.962, 2.268], [10.564, 11.225, 8.828], [5.822, 1.191, 9.524], [3.856, 0.404, 5.913], [2.96, 0.381, 9.07], [10.548, 5.568, 0.816], [8.301, 1.086, 2.776], [6.88, 3.692, 9.749], [0.336, 7.385, 3.322], [2.291, 8.297, 1.686], [10.039, 3.106, 5.119], [7.874, 4.505, 6.987], [4.038, 3.961, 10.152], [3.609, 9.189, 7.708], [8.651, 5.951, 9.739], [5.711, 10.775, 2.184], [8.797, 0.641, 5.522], [6.223, 9.727, 6.123], [1.871, 0.896, 1.61], [7.37, 3.677, 4.166], [6.339, 1.777, 5.961], [11.273, 9.131, 0.969], [6.903, 1.425, 0.553], [3.132, 10.444, 3.183], [4.345, 7.533, 3.404], [1.828, 9.555, 5.684], [3.469, 10.712, 0.577], [1.666, 8.428, 9.526], [9.261, 11.276, 0.157], [4.149, 3.494, 6.733], [9.53, 3.05, 10.473], [2.973, 1.644, 3.832], [8.242, 10.041, 3.028], [1.034, 10.833, 11.011], [1.712, 3.402, 7.814], [1.402, 4.517, 0.195], [3.532, 5.519, 1.825], [8.563, 6.374, 3.11], [9.971, 8.378, 10.062], [10.622, 4.411, 8.287], [8.91, 3.68, 1.69], [2.291, 7.088, 5.107], [0.452, 10.661, 3.363], [0.607, 0.811, 5.82], [11.245, 8.764, 7.205], [5.432, 6.362, 9.636], [3.771, 6.436, 7.429], [7.304, 9.24, 0.414], [8.509, 7.795, 7.535], [6.038, 6.403, 5.582], [1.532, 5.869, 9.259], [0.987, 2.36, 10.369], [6.036, 4.001, 1.075], [8.855, 2.239, 7.831], [5.062, 9.01, 9.867], [11.123, 6.248, 5.97], [7.613, 10.411, 8.71], [1.45, 4.996, 3.657], [4.033, 4.115, 4.221]], "Zr": [[7.256, 2.696, 2.356], [3.636, 7.694, 9.123], [10.942, 3.578, 0.412], [2.409, 0.849, 10.903], [4.693, 5.604, 0.032], [10.593, 10.137, 10.65], [2.15, 11.316, 4.818]]}}, "run_times": ["melt and quench on the learned potential PET-MAD-S 1.6 (with VASP's single points, to correct its pressure), 6 runs (98 to 101 atoms): 8,328 to 14,614 s each on 4 vCPUs (AMD EPYC).", "r²SCAN+rVV10 relaxation in VASP, 6 runs (98 to 101 atoms): 490 to 8,984 s each on 16 vCPUs (AMD EPYC, Intel Xeon).", "r²SCAN response to a field in VASP, 4 runs (98 to 101 atoms): 2,161 to 4,485 s each on 16 vCPUs (AMD EPYC, Intel Xeon).", "r²SCAN+rVV10 force constants in VASP, 4 runs (98 to 101 atoms): 813 to 2,324 s each on 16 vCPUs (AMD EPYC, Intel Xeon).", "r²SCAN+rVV10 elastic constants in VASP, 6 runs (98 to 101 atoms): 2,057 to 4,675 s each on 16 vCPUs (AMD EPYC, Intel Xeon).", "HSE06 levels in VASP, 4 runs (98 to 101 atoms): 388 to 651 s each on 16 vCPUs (AMD EPYC, Intel Xeon).", "r²SCAN optical spectrum in VASP, 4 runs (98 to 101 atoms): 1,028 to 1,644 s each on 16 vCPUs (AMD EPYC).", "r²SCAN response to a field in VASP (again, by damped steps, as the Born charges had missed their sum rule) (101 atoms): 3,292 s on 16 vCPUs (Intel Xeon)."]}